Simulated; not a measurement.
{"formula": "CuIn4", "space_group": "P4/mmm", "property": "electric field gradients and quadrupole couplings", "method": {"name": "r²SCAN", "program": "dft", "known_error": "In our tests on 74 crystals, 83 quadrupole couplings of various elements lay typically 10% from the measured ones, and within 25% four times in five, though small ones can be far off."}, "notes": ["The gradients are for atoms at rest. Vzz is the tensor's principal value of largest size. A coupling is the size of eQVzz/h, for the isotope's tabulated quadrupole moment Q (Stone, IAEA, INDC(NDS)-0833, 2021).", "Spin–orbit coupling is left out, which can move the gradients at and beside In. In our tests it moved some heavy elements' by next to nothing, and Bi's in Bi₂Se₃ by over half."], "caution": "Some of these results are doubtful; see the notes after them.", "structure": {"cell": {"a": 4.412, "c": 6.129}, "sites": [["Cu", "1a", 0, 0, 0], ["In", "4i", 0, 0.5, 0.2592]], "relaxed_in": "r²SCAN", "starting_structure": "a calculated one from the Alexandria database"}, "values": {"sites": {"Cu": {"Vzz_1e21_V_per_m2": 0.41, "asymmetry": 0.0, "Vzz_axis": "along c", "isotope": "63Cu", "quadrupole_coupling_size_MHz": 2.19, "highest_NQR_line_MHz": 1.1}, "In": {"Vzz_1e21_V_per_m2": 8.13, "asymmetry": 0.37, "isotope": "115In", "quadrupole_coupling_size_MHz": 152, "highest_NQR_line_MHz": 25.0}}}, "ground_state": {"method": "r²SCAN", "program": "dft", "energy_above_hull_meV_per_atom": 26, "magnetic_order": "none"}, "notes_on_the_results": {"notes": ["At Cu, a coarser mesh of k-points changes the gradient by 15%.", "By Löwdin's projections, Cu's d orbitals hold 9.72 electrons, and dxy + dx²−y² − (dxz + dyz)/2 − dz² is 0.00, with z along the axis of Vzz. These counts move charge from anions to cations, so they compare only between sites with like neighbours, and to about 0.03 electron. A positive imbalance makes Vzz more positive, but uneven p orbitals, which aren't counted, often outweigh it.", "At In, a coarser mesh of k-points may change the gradient by up to a quarter, or by 0.04 × 10²¹ V/m² where it is small.", "The remaining notes are on the crystal's structure and ground state.", "The crystal's relaxation began in space group P4/nbm with 10 atoms in the primitive cell, and ended within 0.03 Å of the higher symmetry of space group P4/mmm."]}, "run_times": {"this_property": ["r²SCAN single point with electric field gradients, 2 runs (5 atoms): 29 s (1,536 k-points) and 46 s (3,380 k-points) on 4 vCPUs (Intel Xeon).", "r²SCAN single point (5 atoms, 720 k-points): 19 s on 4 vCPUs (Intel Xeon).", "Together these used 6.3 vCPU-minutes."]}}